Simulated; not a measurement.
{"formula": "Ba3In2O6", "space_group": "I4/mmm", "property": "point defect", "of": {"defect": "Tb on In's site"}, "method": {"name": "r²SCAN supercell at one k-point, searched from several starting structures in PBEsol, relaxed in VASP, given its energies by single points in our DFT code, corrected for its size, and set against HSE06's band edges, with the 4f electrons of Tb held in the core, as many as Tb³⁺ has", "program": "VASP 6.6.1 for the supercells' structures, with our DFT code for their energies, our DFT code for the band edges and the permittivity, and pydefect 0.10.1 for the correction", "known_error": "This sort of defect wasn't checked systematically, but donors' levels deeper than 0.1 eV were 0.4 eV from measured ones on average, and anion vacancies' 0.6 eV; any level at which the 4f shell of Tb gains or loses an electron is missing, and so is any charge that needs one; formation energies were 0.5 eV off for Schottky and Frenkel pairs, nearly all in halides, and a like calculation of neutral oxygen vacancies was 0.8 eV off. All those tests but the oxygen vacancies' had VASP's energies for the supercells, and not our DFT code's. The cells weren't relaxed again in our DFT code, which would usually change the energies only slightly."}, "notes": ["Charges from +2 to −2 were calculated, in a supercell of 99 atoms whose images lie 12.6 Å apart. There, at one mean-value k-point, away from Γ, VASP relaxed 15 defect structures with PBEsol, and then, with r²SCAN, the best at each charge that the defect held. A relaxation stops, often at its first step in the second functional, once it is predicted to gain under 4 meV more in the first or 8 meV in the second, and that gain is counted. One that runs out of steps may have up to 50 meV left. The size correction (after Kumagai and Oba) uses a static permittivity of 17 to 25 by axis.", "The 4f electrons of Tb are held in the core, so any band edge, level or trapping that they would bring is left out.", "O₂ is taken as no richer than at 1000 K and 1 bar, and all else is at 0 K.", "An electron that might trap itself beside it wasn't sought. Only the nearest neighbours are listed, so longer bonds may be left out.", "The remaining notes are on the crystal's structure and ground state.", "The gap of an oxide of Zn, Cd, In or tetravalent Sn in r²SCAN is often half the real one."], "caution": "Some of these results are doubtful; see the notes after them.", "values": {"host_band_gap_eV": 2.1, "stable_charges": null, "transition_levels": null, "formation_energy_with_fermi_level_at_valence_band_top_eV": {"0": 0.12}, "formation_energy_with_fermi_level_in_mid_gap_eV": 0.12, "growth_for_these_energies": {"favours_the_defect": "most", "chemical_potentials_from_elements_at_0_K_eV": {"Tb": -4.87, "In": -0.08}, "in_equilibrium_with": ["solid BaO from the Materials Project", "solid BaTb₂O₄ from the Materials Project"]}}, "structure": {"cell": {"a": 4.203, "c": 21.653}, "sites": [["Ba", "2a", 0, 0, 0], ["Ba", "4e", 0, 0, 0.1831], ["In", "4e", 0, 0, 0.3977], ["O", "4e", 0, 0, 0.3016], ["O", "8g", 0, 0.5, 0.084]], "relaxed_in": "r²SCAN", "starting_structure": "a measured one from the Crystallography Open Database"}, "ground_state": {"method": "r²SCAN", "program": "our DFT code", "energy_above_hull_meV_per_atom": 0, "magnetic_order": "none"}, "notes_on_the_results": {"notes": ["Aligned by the mean electrostatic potential, HSE06's valence-band top lies 0.57 eV below r²SCAN's, and its conduction-band bottom 0.19 eV above r²SCAN's, whose gap is 1.33 eV with the supercell's settings. Unless it is said below, a deep level stays put while those edges move, so its depth changes by that edge's shift.", "The formation energies and levels are from single points in our DFT code with r²SCAN, at the same k-point, on the structures that VASP relaxed: the perfect cell's and the defect's at charges of +2 and 0, and also as the trapped hole distorts it. The elements' energies are our DFT code's too, as the chemical potentials are. The structures, the spins, the orbitals that decide which states count and the relaxation that follows a capture are VASP's. So are r²SCAN's own gap and band edges above, and the energy by which the perfect crystal traps a carrier, which therefore compares only roughly with the energies here. Our DFT code holds the 4f electrons of Tb in the core too, with an f projector that was set by agreement with VASP.", "At a charge of 0, it has 5 O at 2.10 to 2.21 Å, where In had 5 O at 2.08 to 2.14 Å. At a charge of +1 the defect has the localised hole. 57% of its orbital is on one O, with 24% in all on two more O nearby. The first O's 2 bonds to In, of 2.14 Å, lengthen by 0.07 Å, and its 4 bonds to Ba, of 2.77 to 2.98 Å, lengthen by between 0.05 and 0.09 Å.", "The following capture's numbers are only for information, and aren't settled, since the energy of one of its two charges isn't. At a charge of +1 the defect can capture an electron from the conduction-band bottom, which frees 1.82 eV. The atoms then move, by 2.8 amu^½ Å in mass-weighted distance, and give 0.77 eV to phonons, so the emission peaks at 1.05 eV. Of that relaxation, 0.28 eV is the correction for the cell's size, mostly for the ions' polarisation beyond it. The motion and its forces are only those within the cell. By the forces that set off that motion, the phonons' mean energy is 43 meV, and so the Huang–Rhys factor is 18. That makes the band 0.43 eV wide at half its height in the cold, and 0.52 eV at 300 K. The two states' parabolas cross 0.35 eV up, which is the classical barrier to capture without light. Any error in HSE06's gap passes into these energies.", "A hole traps itself beside it by 0.27 eV, and in the perfect crystal by 0.18 eV, both by VASP, so the defect hardly binds it, and the energy and levels at a charge of +1 aren't counted.", "These numbers aren't settled, and are only for information. With the Fermi level at the valence-band top, the formation energy came out at 0.69 eV at a charge of +2 and −0.15 eV at +1. A localised carrier's energy is from an orbital of the distorted cell without it, and moves with its band edge from r²SCAN to HSE06. Counted from the valence-band top, the runs put the level (+1/0) at 0.28 eV.", "With two or more holes, this defect may have a lower structure than the search found, since the atoms around it can then bond or move in more ways than were tried. So the values that this is likeliest to change aren't given, and the others are for the structures that were found."]}, "run_times": {"this_property": ["Our DFT code, r²SCAN single point, 2 runs: 6 s (11 atoms, 64 k-points) and 31 s (99 atoms, 1 k-point) on 4 vCPUs.", "Our DFT code, r²SCAN single point, 3 runs (99 atoms, 1 k-point): from 91 s to 1.8 min on 16 vCPUs (Intel Xeon), summing to 5.0 min.", "Our DFT code, HSE06 single point with band energies (11 atoms, 147 k-points, bands at 2 k-points): 84 s on 16 vCPUs (AMD EPYC).", "Our DFT code, r²SCAN single point with band energies, 2 runs (11 atoms, 147 k-points): 13 s (bands at 19 k-points) and 22 s (bands at 4 k-points) on 4 vCPUs (Intel Xeon).", "Our DFT code, r²SCAN DFPT Γ-point phonons, permittivity and Born charges with their ground state (11 atoms, 100 k-points, further k-points of its own for the field's response): 35 s on 16 vCPUs (AMD EPYC).", "pydefect, finite-size charge corrections, 20 runs: 2 to 6 s each on 4 vCPUs, summing to 51 s.", "Its runs, timed or not, include those on the perfect crystal, and any on an element, but not those behind its hull of competing phases."]}}